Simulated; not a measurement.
{"material": "amorphous SiO₂/largely crystalline HfO₂ with an oxide layer of 75% Al and 25% Po", "family": "dipole layers between amorphous silica and largely crystalline hafnia", "design": {"dopant": "Po", "codopant": "Al", "share": 75}, "added_cations_1e14_per_cm2": {"Al": 5.44, "Po": 1.81}, "method": "Learned potentials made this structure. NEP89 quenched the two films, and PET-MAD relaxed them, and then, with every mass set to 25 u, melted the middle of the stack at 5000 K, held it at 3200 K for 4.5 ps, cooled it to 1400 K in 9 ps and then to 100 K, and relaxed it. r²SCAN at 500 eV (PAW, Γ point, dipole correction) then relaxed it for up to 12 steps, towards 0.12 eV/Å. Atoms tagged 0 stayed where the potentials put them, and those tagged 2 moved as one body. The undoped stacks' and crystalline oxides' values were calculated beforehand in the DFT code, with the same PAW files. A threshold shift is the vacuum step of a blank, which is the same stack with a layer of HfO₂, less this stack's.", "check_against_measurements": "This method missed its check: for six elements, differences between mean shifts were 0.32 V off, where 0.25 was allowed and predicting no change gives 0.44. That supports a large change's direction, and not its size. The other quantities are unchecked. Measured with Al alone, in other stacks: +40 mV for each 10¹⁴/cm² (Suarez-Segovia et al., IEEE Electron Device Letters), and +0.12 V for 0.56 nm of its oxide (Zheng et al., IEEE Transactions on Electron Devices, 2022). No measured shift was compared for Po.", "limits": "There is no silicon channel, gate metal or fixed charge, and the layer was put at the interface by hand. The potentials have no explicit long-range electrostatics. PET-MAD's energies favour large dipoles more than r²SCAN's do, so it probably exaggerates differences between layers. The slab's free faces can set its gap. The melt's height is fixed by an assumed volume for each oxide, which the added thickness mostly repeats.", "note": "This is one small glass. Its step scatters from glass to glass by 0.6 to 1.2 V, depending on the layer, so only the mean of many is a prediction. A state's shares are as the DFT code divides it among the atoms, and another division would give other shares.", "zero_of_the_shifts": "The blank only adds HfO₂ to HfO₂, which should shift nothing, yet its vacuum step lies 0.26 ± 0.05 V from that of the stack with no layer, for an unknown cause. So the zero of these shifts is unsure by about that much, and those from the blank were mostly more negative than the measured ones.", "threshold_shift_of_all_cells_V": {"mean": -0.368, "standard_error": 0.079, "cells": 126, "mean_from_the_stack_with_no_layer": -0.106}, "r2SCAN": {"vacuum_step_hafnia_less_silica_eV": -1.641, "slab_gap_eV": 2.601, "highest_filled_state_shares": {"Si": 0.02, "O": 0.96, "Hf": 0.01, "Al": 0.01, "Po": 0.0}, "lowest_empty_state_shares": {"Si": 0.0, "O": 0.47, "Hf": 0.02, "Al": 0.02, "Po": 0.48}, "threshold_shift_V": 0.101, "largest_force_left_eV_per_angstrom": 0.07, "dopants": {"Al": {"effective_coordination_number": 4.2, "oxygen_bond_angstrom": 1.805, "share_of_its_oxygens_on_Si": 0.43, "share_of_its_oxygens_on_Hf": 0.52}, "Po": {"effective_coordination_number": 2.99, "oxygen_bond_angstrom": 2.047, "share_of_its_oxygens_on_Si": 0.29, "share_of_its_oxygens_on_Hf": 0.43}}, "Si_O_Si_bridges": 39, "oxygens_on_one_Si": 18, "O_O_bonds": 0}, "structure_from_the_learned_potentials": {"cell_angstrom": [10.5, 10.5, 29.0], "elements": "Si O Si O O O O Si Si Si O Si Si O O O O O Si O O O Si Si O O Si O O Si Si O Si O O O O O Si O O Si O O O O O Si Si O O O O Si Si O O O O O O Si Si O O O O Si O Si O O O Hf Hf O Hf Hf O Hf Hf O O O O O O O O O Hf Hf Hf O O O O O O O Hf Hf Hf Hf O O O O Hf O O O Hf O O Hf O O O O O Hf O O O O O Hf O O O O Hf O Hf Hf Hf Hf O O O O O Hf O O O Al O Al Al O O O O O Al O Po Po Al Al O O O", "tags": "111110010000110110011101010101100001001110000101001011000001110010111011222111211211211111222111121211121212111112122212112122121112111112111221111111111111111111111", "positions_angstrom": [[6.42, 6.912, 9.688], [9.823, 0.009, 9.889], [2.389, 6.001, 11.643], [2.422, 2.817, 11.797], [7.091, 0.368, 9.753], [4.228, 0.771, 6.053], [3.615, 0.023, 8.407], [10.132, 5.984, 10.169], [8.544, 1.323, 6.169], [1.654, 8.799, 6.673], [7.317, 7.693, 6.15], [6.32, 3.353, 6.205], [9.349, 3.556, 13.843], [6.988, 3.136, 10.272], [10.498, 6.438, 8.594], [6.842, 6.148, 11.035], [9.202, 4.639, 10.13], [3.289, 8.769, 6.504], [4.272, 9.977, 7.022], [2.595, 0.674, 14.153], [8.643, 3.532, 15.294], [9.416, 7.182, 10.969], [1.027, 1.058, 5.884], [5.724, 3.136, 9.231], [3.034, 5.487, 8.07], [4.327, 2.494, 9.855], [7.544, 6.204, 6.792], [6.918, 8.44, 10.358], [8.376, 9.32, 8.033], [6.203, 9.939, 10.79], [8.422, 3.502, 10.996], [3.107, 3.1, 7.179], [0.102, 6.146, 7.014], [7.594, 2.522, 5.62], [7.888, 10.376, 5.753], [0.313, 1.689, 16.868], [9.104, 5.886, 6.486], [1.35, 9.315, 8.215], [2.699, 2.588, 10.22], [9.355, 2.175, 11.069], [0.949, 5.598, 11.063], [2.081, 4.222, 7.714], [1.308, 1.248, 7.49], [0.946, 4.78, 6.707], [2.177, 1.953, 5.106], [2.029, 4.28, 17.701], [8.712, 1.345, 7.813], [5.059, 8.853, 16.601], [7.343, 9.203, 6.753], [6.665, 4.953, 6.212], [8.725, 10.284, 12.213], [1.139, 9.95, 5.626], [6.187, 10.456, 12.304], [4.1, 5.662, 9.255], [8.544, 0.18, 8.937], [5.803, 9.532, 7.145], [6.145, 2.661, 7.683], [0.892, 7.412, 6.364], [7.179, 6.339, 8.371], [8.351, 3.925, 12.595], [1.807, 3.558, 9.212], [9.796, 0.633, 11.419], [2.012, 0.276, 8.601], [4.918, 3.121, 5.368], [3.522, 5.296, 10.72], [10.025, 1.533, 5.524], [2.041, 1.074, 9.984], [6.821, 7.49, 14.546], [5.326, 4.672, 8.988], [3.613, 2.255, 5.879], [4.852, 7.1, 9.29], [6.01, 8.722, 15.306], [2.046, 9.61, 22.045], [9.052, 7.939, 23.176], [0.313, 5.502, 21.567], [3.602, 1.737, 16.926], [9.114, 2.575, 20.978], [9.535, 8.668, 15.989], [9.062, 4.513, 22.073], [3.704, 5.53, 17.594], [5.558, 7.72, 19.433], [7.303, 6.694, 23.303], [8.194, 7.281, 15.347], [7.276, 1.036, 20.787], [5.55, 1.547, 22.75], [0.838, 9.044, 15.392], [9.646, 7.388, 17.603], [3.612, 9.431, 16.25], [3.357, 5.481, 15.605], [7.286, 3.602, 20.252], [3.793, 0.211, 22.582], [7.294, 0.211, 22.594], [5.55, 7.947, 23.169], [7.321, 8.974, 19.409], [3.808, 3.58, 20.527], [2.763, 5.53, 13.198], [2.005, 1.875, 18.885], [3.805, 9.133, 23.886], [9.089, 10.216, 17.474], [9.053, 1.543, 22.766], [0.263, 0.533, 18.683], [8.915, 1.522, 15.836], [3.748, 0.495, 18.618], [3.813, 5.506, 21.566], [4.044, 6.17, 19.61], [2.052, 1.547, 22.748], [7.28, 6.31, 19.628], [2.041, 7.04, 21.369], [7.292, 3.861, 18.134], [3.739, 1.036, 20.715], [9.02, 1.647, 19.172], [5.576, 1.655, 19.075], [2.048, 2.608, 20.917], [5.563, 4.519, 22.062], [9.845, 1.94, 13.933], [0.292, 0.209, 22.593], [5.543, 7.039, 21.363], [3.802, 6.692, 23.306], [1.983, 9.916, 18.407], [0.298, 9.129, 23.894], [2.506, 7.594, 11.275], [7.293, 0.504, 18.724], [7.292, 9.132, 23.894], [2.104, 6.926, 17.919], [2.062, 4.517, 22.064], [0.303, 6.688, 23.312], [9.065, 4.6, 17.932], [7.318, 5.503, 21.565], [0.299, 3.603, 20.527], [5.525, 4.59, 17.663], [0.351, 4.167, 13.558], [5.552, 9.612, 22.034], [1.375, 2.111, 13.37], [0.048, 9.052, 19.66], [0.303, 5.597, 17.622], [9.009, 7.737, 19.446], [5.493, 2.548, 20.938], [2.049, 7.942, 23.174], [3.28, 8.642, 13.64], [5.039, 7.419, 17.429], [0.36, 1.082, 20.771], [9.055, 7.036, 21.368], [9.046, 9.606, 22.048], [1.963, 8.117, 19.456], [0.73, 0.567, 12.161], [4.94, 3.596, 14.163], [5.604, 10.001, 17.672], [7.521, 10.289, 13.477], [3.938, 8.944, 19.61], [1.668, 4.903, 14.711], [2.445, 9.537, 14.948], [5.806, 6.294, 14.235], [8.64, 10.156, 14.928], [7.349, 8.221, 13.156], [0.234, 6.309, 19.686], [7.436, 2.034, 17.215], [4.405, 5.291, 14.217], [6.838, 1.231, 14.578], [2.96, 9.474, 11.844], [4.834, 1.742, 14.889], [1.963, 2.601, 16.96], [7.869, 7.472, 11.651], [4.628, 9.551, 10.594], [2.006, 3.144, 15.161], [0.568, 5.781, 15.725]]}, "structure_after_r2SCAN": {"cell_angstrom": [10.5, 10.5, 29.0], "elements": "Si O Si O O O O Si Si Si O Si Si O O O O O Si O O O Si Si O O Si O O Si Si O Si O O O O O Si O O Si O O O O O Si Si O O O O Si Si O O O O O O Si Si O O O O Si O Si O O O Hf Hf O Hf Hf O Hf Hf O O O O O O O O O Hf Hf Hf O O O O O O O Hf Hf Hf Hf O O O O Hf O O O Hf O O Hf O O O O O Hf O O O O O Hf O O O O Hf O Hf Hf Hf Hf O O O O O Hf O O O Al O Al Al O O O O O Al O Po Po Al Al O O O", "tags": "111110010000110110011101010101100001001110000101001011000001110010111011222111211211211111222111121211121212111112122212112122121112111112111221111111111111111111111", "positions_angstrom": [[6.41, 6.94, 9.658], [9.83, 0.04, 9.884], [2.374, 6.036, 11.533], [2.458, 2.864, 11.754], [7.085, 0.378, 9.737], [4.228, 0.771, 6.053], [3.615, 0.023, 8.407], [10.123, 5.999, 10.14], [8.544, 1.323, 6.169], [1.654, 8.799, 6.673], [7.317, 7.693, 6.15], [6.32, 3.353, 6.205], [9.351, 3.684, 13.763], [6.985, 3.137, 10.257], [10.498, 6.438, 8.594], [6.824, 6.171, 11.005], [9.158, 4.69, 10.055], [3.289, 8.769, 6.504], [4.272, 9.977, 7.022], [2.629, 0.802, 14.042], [8.667, 3.671, 15.221], [9.443, 7.201, 10.962], [1.027, 1.058, 5.884], [5.728, 3.146, 9.213], [3.034, 5.487, 8.07], [4.332, 2.504, 9.831], [7.544, 6.204, 6.792], [6.92, 8.458, 10.319], [8.376, 9.32, 8.033], [6.184, 9.946, 10.758], [8.416, 3.555, 10.942], [3.107, 3.1, 7.179], [0.102, 6.146, 7.014], [7.594, 2.522, 5.62], [7.888, 10.376, 5.753], [0.391, 1.815, 16.664], [9.104, 5.886, 6.486], [1.35, 9.315, 8.215], [2.71, 2.604, 10.183], [9.425, 2.28, 10.999], [0.944, 5.57, 10.993], [2.081, 4.222, 7.714], [1.308, 1.248, 7.49], [0.946, 4.78, 6.707], [2.177, 1.953, 5.106], [2.102, 4.439, 17.516], [8.712, 1.345, 7.813], [5.107, 9.022, 16.393], [7.343, 9.203, 6.753], [6.665, 4.953, 6.212], [8.649, 10.473, 12.156], [1.139, 9.95, 5.626], [6.108, 10.471, 12.274], [4.122, 5.678, 9.215], [8.544, 0.18, 8.937], [5.803, 9.532, 7.145], [6.145, 2.661, 7.683], [0.892, 7.412, 6.364], [7.179, 6.339, 8.371], [8.333, 4.009, 12.524], [1.795, 3.561, 9.201], [9.791, 0.73, 11.384], [2.012, 0.276, 8.601], [4.918, 3.121, 5.368], [3.547, 5.326, 10.678], [10.025, 1.533, 5.524], [2.054, 1.087, 9.977], [6.826, 7.595, 14.417], [5.341, 4.682, 8.962], [3.613, 2.255, 5.879], [4.852, 7.124, 9.24], [6.007, 8.891, 15.06], [2.129, 9.77, 21.804], [9.135, 8.098, 22.934], [0.396, 5.662, 21.326], [3.712, 1.911, 16.684], [9.201, 2.742, 20.74], [9.568, 8.769, 15.795], [9.144, 4.672, 21.832], [3.787, 5.684, 17.396], [5.65, 7.877, 19.203], [7.386, 6.853, 23.062], [8.139, 7.383, 15.312], [7.348, 1.213, 20.56], [5.633, 1.706, 22.508], [0.858, 9.189, 15.192], [9.767, 7.568, 17.416], [3.655, 9.606, 16.08], [3.382, 5.62, 15.436], [7.366, 3.765, 19.988], [3.876, 0.37, 22.341], [7.377, 0.37, 22.353], [5.632, 8.107, 22.928], [7.389, 9.135, 19.178], [3.889, 3.74, 20.288], [2.764, 5.614, 13.081], [2.099, 2.038, 18.629], [3.888, 9.292, 23.644], [9.164, 10.364, 17.268], [9.136, 1.702, 22.524], [0.337, 0.675, 18.473], [8.947, 1.61, 15.703], [3.829, 0.634, 18.401], [3.896, 5.665, 21.324], [4.136, 6.327, 19.384], [2.134, 1.706, 22.506], [7.362, 6.474, 19.384], [2.124, 7.199, 21.128], [7.404, 4.065, 17.862], [3.792, 1.192, 20.481], [9.106, 1.792, 18.953], [5.622, 1.793, 18.861], [2.131, 2.769, 20.688], [5.646, 4.679, 21.821], [9.832, 2.064, 13.834], [0.375, 0.368, 22.351], [5.626, 7.198, 21.122], [3.885, 6.851, 23.065], [2.055, 10.074, 18.201], [0.381, 9.288, 23.653], [2.45, 7.62, 11.149], [7.351, 0.674, 18.528], [7.375, 9.291, 23.653], [2.202, 7.099, 17.701], [2.145, 4.676, 21.823], [0.386, 6.847, 23.071], [9.19, 4.787, 17.776], [7.4, 5.662, 21.324], [0.385, 3.772, 20.287], [5.621, 4.781, 17.419], [0.349, 4.274, 13.446], [5.634, 9.771, 21.792], [1.367, 2.204, 13.289], [0.115, 9.227, 19.463], [0.415, 5.768, 17.428], [9.079, 7.913, 19.233], [5.577, 2.715, 20.705], [2.132, 8.102, 22.933], [3.288, 8.759, 13.491], [5.11, 7.585, 17.202], [0.457, 1.257, 20.536], [9.138, 7.195, 21.126], [9.129, 9.766, 21.807], [2.029, 8.281, 19.237], [0.718, 0.616, 12.136], [4.909, 3.69, 14.023], [5.683, 10.17, 17.432], [7.461, 10.426, 13.423], [4.028, 9.11, 19.374], [1.69, 5.031, 14.559], [2.47, 9.662, 14.795], [5.808, 6.407, 14.091], [8.624, 10.252, 14.806], [7.429, 8.277, 13.053], [0.338, 6.501, 19.465], [7.492, 2.184, 17.056], [4.416, 5.393, 14.055], [6.832, 1.377, 14.467], [2.914, 9.485, 11.695], [4.808, 1.842, 14.705], [2.03, 2.749, 16.792], [7.879, 7.472, 11.587], [4.615, 9.551, 10.543], [2.042, 3.284, 15.015], [0.599, 5.972, 15.52]]}, "run_times": ["melt and quench of 2 cells with the learned potential PET-MAD, 64 runs (165 atoms): 3,810 to 7,407 s each on 4 vCPUs (AMD EPYC).", "r²SCAN relaxation, 127 runs (165 atoms): 298 to 1,766 s each on 16 vCPUs (AMD EPYC, Intel Xeon).", "HSE06 single point, 4 runs (165 atoms): 636 to 881 s each on 16 vCPUs (AMD EPYC, Intel Xeon)."]}